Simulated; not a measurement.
{"formula": "ZnGa2O4", "space_group": "Fd-3m", "property": "elastic stiffness", "method": {"name": "r²SCAN, from the stresses under strains of about 1% with the atoms relaxed, at 0 K", "program": "dft", "known_error": "In our tests of r²SCAN on semiconductors and insulators without moments, the bulk modulus was typically 6% from the measured one (167 crystals), and the shear modulus 4%, mostly too high (57)."}, "notes": ["The constants are the independent ones, in Voigt's notation.", "The first three moduli are a polycrystal's, as Hill's means of Reuss's and Voigt's bounds, and they give the sound speeds and the Debye temperature. The hydrostatic bulk modulus is a single crystal's, in the limit of zero pressure. The minimum conductivity is Cahill's estimate of what vibrations alone would carry in the same solid fully disordered, at high temperature, and isn't the crystal's.", "An elastically stable crystal can still have unstable vibrations.", "The remaining notes are on the crystal's structure and ground state.", "The gap in r²SCAN is typically 20 to 30% too narrow, by our tests."], "caution": "The crystal's structure or ground state is in some doubt; see the notes after the results.", "values": {"bulk_modulus_GPa": 198, "shear_modulus_GPa": 87.2, "young_modulus_GPa": 228, "poisson_ratio": 0.31, "elastically_stable": true, "elastic_constants_GPa": {"C11": 271, "C12": 161, "C44": 119}, "density_g_per_cm3": 6.18, "hydrostatic_bulk_modulus_GPa": 198, "bulk_modulus_bounds_GPa": [198, 198], "shear_modulus_bounds_GPa": [81.2, 93.3], "universal_anisotropy_index": 0.74, "bulk_over_shear_modulus": 2.26, "young_moduli_along_x_y_z_GPa": [151, 151, 151], "linear_compressibilities_along_x_y_z_per_TPa": [1.69, 1.69, 1.69], "longitudinal_sound_speed_km_per_s": 7.12, "transverse_sound_speed_km_per_s": 3.76, "mean_sound_speed_km_per_s": 4.2, "debye_temperature_K": 574, "minimum_lattice_thermal_conductivity_W_per_m_K": 1.7}, "measured": ["The measured isotropic Young's modulus is 227 GPa, on a dense ceramic (Wang et al., Scripta Materialia, 2021).", "The measured hardness is 10.6 GPa, a Vickers hardness, by indentation, on a dense ceramic (Wang et al., Scripta Materialia, 2021).", "Crystals usually soften as they warm, so a modulus that is measured at room temperature tends to lie below the true one at 0 K.", "A hardness depends on the load, and on the sample's defects and grain size.", "Measured: bulk modulus 233 GPa (spinel).", "Measured: density 6.08 g/cm³ (spinel, X-ray density).", "Measured: density 6.17 g/cm³ (spinel, single crystal).", "Measured: density 6.1544 g/cm³."], "structure": {"origin_choice": 2, "cell": {"a": 8.328}, "sites": [["Zn", "8a", 0.125, 0.125, 0.125], ["Ga", "16d", 0.5, 0.5, 0.5], ["O", "32e", 0.2616, 0.2616, 0.2616]], "relaxed_in": "r²SCAN", "starting_structure": "a calculated one from the Materials Project"}, "ground_state": {"method": "r²SCAN", "program": "dft", "energy_above_hull_meV_per_atom": 0, "magnetic_order": "none"}, "notes_on_the_results": {"notes": ["The remaining notes are on the crystal's structure and ground state.", "Learned potentials relaxed some other structures of this formula and put them higher, and DFT didn't calculate them, so one may still be lower."]}, "run_times": {"this_property": ["r²SCAN relaxation in a fixed cell for the elastic constants, 2 runs (14 atoms, 5×5×5 k-mesh): 12 s (4 steps) and 12 s (5 steps) on 16 vCPUs (Intel Xeon)."]}}